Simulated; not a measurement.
{"material": "amorphous As₈S₈₃Se₉", "family": "infrared chalcogenide glasses", "design": {"base": "S", "second": "As", "second_percent": 8, "third": "Se", "third_percent": 9, "fourth": null, "fourth_percent": 0}, "nominal_atomic_percent": {"As": 8.0, "S": 83.0, "Se": 9.0}, "method": "One cell of this glass, which learned potentials quenched from the melt and DFT then relaxed. One cell's values scatter about the glass's. The melts were cooled under a load, which was chosen to bring six trial glasses near their measured densities. So fast a quench leaves more disorder than a real glass has, and the composition may really crystallise or unmix. VASP then calculated the cells in r²SCAN+rVV10 at one k-point, without spin. A cell counts as relaxed if no force is over 0.15 eV/Å. A learned potential proposes how the ions follow a strain or a field, and directions in which it slides are pinned. That can leave one cell's modulus a fifth too high. The moduli are Voigt's averages, an upper bound. Neighbours are counted within 0.4 Å of the sum of their covalent radii but not across four-membered rings, and their means are over the atoms. The mean bond length averages each kind of bond's median. The formation energy is from the elements' crystals and molecules, whose runs had their own cutoff and k-meshes, with no correction. The electrons' responses are plain r²SCAN's. The spectrum is of independent electrons on a finer mesh, with the empty bands raised by HSE06's shift. Tauc's line is fitted where α is 100,000 to 400,000 per cm. The index is at 1550 nm, from that spectrum alone. The index leaves out the defects' absorption, below the Tauc gap or under 0.25 eV in r²SCAN. A nearly gapless cell's index can be a fifth from the others'.", "check_against_measurements": {"summary": "Against measurements on chalcogenide films and glasses, this method's mean error, and its root-mean-square error in a change, were: density 3% low and 4% (32 cases, and 1 with no value); Young's modulus 14% low and 20% (32 cases); index 7% high and 11% (18 cases); dielectric constant κ 4% high and 24% (8 cases, and 2 with no value); Tauc gap 22% low and 29% (27 cases). Over amorphous materials of all sorts, they were 1% high and 2% for 50 bond lengths, and 1% high and 13% for 53 coordination numbers. Between like materials the Tauc gap did no better than predicting no change. There were too few cases to judge dielectric constant κ. No formation energy or thermal conductivity was compared.", "properties": {"density": {"bar": "met", "least_change_taken_as_resolved": "10%"}, "Young's modulus": {"bar": "missed, with an error in a change of 20%, against a bar of 13% and 44% for predicting no change", "least_change_taken_as_resolved": "22%"}, "refractive index": {"bar": "missed, with an error in a change of 11%, against a bar of 3.5% and 22% for predicting no change", "least_change_taken_as_resolved": "13%"}, "mean bond length": {"bar": "missed, with an error in a change of 2.7% among films, against a bar of 2% and 22% for predicting no change", "least_change_taken_as_resolved": "4%"}, "mean coordination number": {"bar": "missed, with an error in a change of 13% (15% among films), against a bar of 10% and 69% for predicting no change", "least_change_taken_as_resolved": "17%"}}, "failed": {"Tauc gap, between like materials": "an error in a change of 29%, against a bar of 9% and 24% for predicting no change"}}, "atoms_in_the_cell": {"As": 8, "S": 83, "Se": 9}, "density_g_per_cm3": 2.473, "youngs_modulus_gpa": 10.926, "mean_coordination": 2.08, "mean_bond_length_angstrom": 2.139, "formation_energy_ev_per_atom": 0.067, "static_dielectric_constant": 5.66, "refractive_index": 2.219, "tauc_gap_ev": 2.186, "bulk_modulus_gpa": 11.08, "shear_modulus_gpa": 4.09, "electronic_dielectric_constant": 5.043, "hse06_gap_between_levels_at_gamma_ev": 2.373, "failures": [], "structure_from_the_learned_potential": {"cubic_cell_side_angstrom": 13.936, "positions_angstrom": {"As": [[1.48, 3.049, 10.928], [10.197, 13.085, 11.729], [7.365, 2.561, 10.48], [6.204, 2.585, 2.334], [2.726, 8.566, 10.1], [1.645, 8.375, 13.755], [7.409, 13.542, 2.844], [9.596, 3.148, 0.102]], "S": [[5.216, 6.605, 11.574], [5.655, 13.435, 4.262], [2.988, 12.508, 8.287], [11.035, 0.714, 4.882], [6.029, 4.83, 6.749], [9.161, 10.266, 12.637], [13.638, 10.199, 4.388], [2.331, 11.256, 1.26], [8.412, 7.967, 3.187], [13.593, 5.21, 8.676], [13.323, 6.052, 10.535], [2.389, 10.793, 7.354], [4.539, 6.859, 1.09], [0.107, 13.629, 3.491], [0.664, 9.072, 10.986], [11.014, 12.585, 4.933], [13.662, 4.471, 5.273], [7.591, 1.877, 5.591], [7.263, 6.265, 5.98], [6.453, 12.509, 13.528], [4.261, 4.77, 5.675], [5.18, 7.535, 2.982], [3.169, 6.802, 11.546], [8.331, 9.113, 11.171], [12.703, 2.828, 2.634], [13.711, 7.043, 13.921], [12.19, 0.163, 12.246], [8.415, 12.312, 8.847], [6.448, 2.595, 0.012], [9.278, 3.35, 2.368], [5.811, 10.474, 13.458], [5.416, 3.687, 10.03], [13.804, 3.691, 1.129], [1.626, 0.571, 2.413], [7.673, 11.361, 7.155], [12.18, 0.08, 8.938], [9.48, 7.392, 1.608], [5.668, 13.26, 1.291], [11.003, 9.94, 8.041], [0.624, 10.167, 0.857], [11.633, 7.548, 5.848], [0.618, 0.632, 6.852], [10.617, 9.337, 6.153], [9.766, 13.479, 0.027], [2.499, 12.656, 13.758], [12.654, 3.59, 13.365], [7.639, 9.354, 7.557], [12.94, 10.819, 7.79], [8.734, 3.5, 8.913], [5.808, 8.935, 8.414], [9.772, 6.494, 9.948], [3.317, 10.515, 11.176], [13.127, 8.049, 10.024], [12.122, 8.297, 13.589], [1.681, 5.263, 8.335], [1.58, 7.339, 5.185], [3.87, 10.13, 6.038], [10.962, 10.965, 11.941], [12.153, 4.394, 3.866], [6.58, 8.965, 2.695], [1.234, 0.295, 0.444], [10.598, 6.044, 6.776], [6.39, 1.043, 9.074], [4.565, 8.396, 6.862], [1.325, 5.45, 4.429], [2.614, 0.242, 7.109], [4.111, 3.421, 2.604], [13.708, 1.413, 8.583], [11.048, 4.86, 13.588], [2.376, 3.395, 8.832], [2.516, 6.826, 1.348], [10.333, 11.967, 3.101], [6.417, 0.276, 6.03], [5.348, 10.248, 11.514], [2.255, 0.907, 10.926], [3.027, 3.481, 12.577], [5.758, 5.686, 9.818], [11.826, 13.696, 0.336], [4.03, 3.01, 4.622], [8.343, 11.483, 3.2], [7.655, 4.166, 13.427], [6.81, 13.111, 9.847], [10.107, 4.521, 10.076]], "Se": [[11.213, 8.95, 1.519], [9.64, 1.419, 6.413], [7.457, 4.556, 2.706], [3.973, 1.504, 12.279], [0.989, 8.68, 3.462], [0.975, 11.986, 4.736], [9.126, 5.224, 5.317], [13.145, 12.077, 9.539], [8.608, 7.027, 11.84]]}}, "structure_relaxed_by_dft": {"cubic_cell_side_angstrom": 13.866, "positions_angstrom": {"As": [[1.629, 3.186, 10.965], [10.215, 13.029, 11.644], [7.39, 2.466, 10.428], [6.115, 2.674, 2.319], [2.708, 8.506, 10.033], [1.637, 8.354, 13.75], [7.355, 13.468, 2.812], [9.486, 3.179, 0.037]], "S": [[5.236, 6.6, 11.442], [5.626, 13.44, 4.252], [2.908, 12.467, 8.283], [10.919, 0.74, 4.749], [5.973, 4.792, 6.72], [9.203, 10.116, 12.633], [13.595, 10.15, 4.373], [2.284, 11.198, 1.216], [8.392, 7.992, 3.266], [13.528, 5.208, 8.597], [13.297, 5.99, 10.481], [2.295, 10.741, 7.348], [4.528, 6.794, 1.056], [0.145, 13.618, 3.499], [0.652, 9.03, 10.922], [10.973, 12.546, 4.819], [13.554, 4.444, 5.232], [7.568, 1.919, 5.647], [7.21, 6.216, 5.941], [6.353, 12.529, 13.437], [4.227, 4.741, 5.645], [5.194, 7.431, 2.955], [3.186, 6.748, 11.486], [8.214, 8.985, 11.237], [12.622, 2.805, 2.575], [13.651, 6.982, 13.775], [12.163, 0.18, 12.208], [8.423, 12.199, 8.788], [6.424, 2.535, 13.858], [9.173, 3.298, 2.339], [5.737, 10.48, 13.417], [5.409, 3.597, 10.061], [13.701, 3.659, 1.046], [1.642, 0.581, 2.361], [7.626, 11.272, 7.123], [12.154, 0.101, 8.93], [9.472, 7.228, 1.749], [5.577, 13.244, 1.288], [10.939, 9.867, 7.972], [0.554, 10.1, 0.916], [11.557, 7.542, 5.7], [0.654, 0.811, 6.861], [10.543, 9.32, 6.074], [9.693, 13.34, 13.841], [2.387, 12.582, 13.627], [12.524, 3.557, 13.241], [7.6, 9.259, 7.504], [12.861, 10.768, 7.749], [8.624, 3.474, 8.801], [5.777, 8.828, 8.349], [9.76, 6.409, 9.814], [3.284, 10.463, 11.116], [13.016, 7.99, 10.024], [12.06, 8.253, 13.511], [1.666, 5.343, 8.209], [1.572, 7.281, 5.228], [3.766, 10.099, 6.03], [10.939, 10.824, 11.821], [12.092, 4.382, 3.783], [6.579, 8.893, 2.69], [1.163, 0.304, 0.414], [10.591, 6.03, 6.671], [6.338, 0.912, 9.114], [4.496, 8.357, 6.813], [1.324, 5.415, 4.458], [2.618, 0.264, 7.104], [4.002, 3.463, 2.574], [13.693, 1.433, 8.653], [10.957, 4.878, 13.456], [2.493, 3.568, 8.825], [2.517, 6.757, 1.362], [10.259, 11.89, 3.027], [6.417, 0.265, 6.033], [5.318, 10.16, 11.488], [2.29, 1.029, 10.905], [3.132, 3.511, 12.67], [5.726, 5.572, 9.725], [11.736, 13.631, 0.364], [3.975, 2.983, 4.577], [8.257, 11.435, 3.234], [7.515, 4.179, 13.316], [6.845, 12.947, 9.875], [10.116, 4.436, 9.866]], "Se": [[11.2, 8.752, 1.585], [9.604, 1.415, 6.374], [7.446, 4.625, 2.651], [4.017, 1.512, 12.312], [1.051, 8.632, 3.479], [0.922, 11.973, 4.779], [9.087, 5.194, 5.273], [13.083, 12.004, 9.512], [8.646, 6.905, 11.751]]}}, "run_times": ["melt and quench on a learned NEP in LAMMPS, and an anneal on PET-MAD-S 1.6, 6 runs (100 atoms): 1,012 to 1,778 s each on 4 vCPUs (AMD EPYC).", "r²SCAN+rVV10 relaxation in VASP, 6 runs (100 atoms): 504 to 4,524 s each on 16 vCPUs (AMD EPYC, Intel Xeon).", "r²SCAN response to a field in VASP, 3 runs (100 atoms): 1,253 to 1,724 s each on 16 vCPUs (AMD EPYC).", "r²SCAN+rVV10 force constants in VASP, 3 runs (100 atoms): 496 to 1,156 s each on 16 vCPUs (AMD EPYC).", "r²SCAN+rVV10 elastic constants in VASP, 6 runs (100 atoms): 798 to 9,260 s each on 16 vCPUs (AMD EPYC).", "HSE06 levels in VASP, 4 runs (100 atoms): 190 to 2,577 s each on 16 vCPUs (AMD EPYC, Intel Xeon).", "r²SCAN optical spectrum in VASP, 4 runs (100 atoms): 605 to 3,340 s each on 16 vCPUs (AMD EPYC, Intel Xeon).", "r²SCAN response to a field in VASP, with no result: 250 s on 16 vCPUs (AMD EPYC)."]}